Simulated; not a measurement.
{"material": "amorphous Al₀.₉P₀.₁O₁.₆ on 4H-SiC", "family": "amorphous insulators on GaN and silicon carbide", "design": {"channel": "4H-SiC", "host": "Al", "guest": "P", "share": 0.1, "nitrogen": 0}, "what": "one periodic stack of amorphous Al₀.₉P₀.₁O₁.₆ and 4H-SiC(0001), with two interfaces", "formula": "Al40C120H24O82P4Si120", "method": "Quenched from the melt with the learned potential PET-MAD, and partly relaxed in r²SCAN with the channel's inner planes held. The barriers use this stack's line-up, HSE06 edges for the channel, and dielectric-dependent PBE0 edges for the vibrating glass. The channel is two mirrored halves, whose backs are capped with hydrogen and face each other across a gap.", "check_against_measurements": {"summary": "Barriers for holes were compared with 18 photoemission values from three groups, mostly of simple oxides on GaN. A change of insulator within one group's values was 0.63 eV off, against 1.03 eV for predicting no change, but among the metal oxides alone it was hardly better than predicting no change. Barriers for electrons failed the same check (1.6 eV off, no better than no change), and oxynitrides, the interface's own dipole and the other properties are unchecked.", "properties": {"barrier for holes": {"bar": "missed, with an error in a change of 0.63 eV, where 0.5 was allowed and predicting no change gives 1.03", "least_change_taken_as_resolved": "0.65 eV"}}, "failed": {"barrier for electrons": "an error in a change of 1.63 eV, against a bar of 0.50 and 1.60 for predicting no change"}}, "known_limit": "Against 12 measured cases on GaN and SiC, ten of this method's conduction edges were within about 0.8 eV, as often high as low. MgO's was about 3 eV too low, and that of an oxide of Al and Ti 1.5 eV too high. So a change in the barrier for electrons between insulators was no better than predicting none.", "caveats": ["By our own rule, a cell is partly crystallised if its cations' strongest Bragg peak is over half a perfect crystal's. Glassy ones have 0.15 to 0.4 of it, and some lie between.", "The hybrid's gaps of these glasses can miss those of real films by about 2 eV either way. Silica's is 9.9 eV against a measured 8.9 (Afanas'ev and Stesmans, 2000), and MgO's barriers on GaN are 2.3 eV for holes and 0.1 for electrons, against a measured 1.2 and 2.8 (Supardan and colleagues, 2019)."], "against_photoemission": "This very pair wasn't compared. In the check's Al₂O₃ on 4H-SiC, the insulator's conduction edge over the channel's valence edge is 0.82 eV below one group's measured value, and the barrier for holes is 0.71 eV above one group's measured value. This design may miss by another amount.", "quench_ps": 13.8, "partly_crystallised": false, "strongest_bragg_peak_of_the_cations": 0.299, "barriers_ev": {"electrons": 1.265, "holes": 3.179}, "r2scan_gap_at_one_k_point_ev": 3.062, "largest_force_left_ev_angstrom": 0.088, "structure_from_learned_potential": {"lattice_angstrom": [[9.228, 5.328, 0.0], [-9.228, 5.328, 0.0], [0.0, 0.0, 44.559]], "sites_fractional": [["Si", 0.0006, 0.51, 0.615], ["Si", 0.1728, 0.8451, 0.6164], ["Si", 0.0021, 0.0053, 0.615], ["Si", 0.1681, 0.338, 0.6124], ["Si", 0.3304, 0.6665, 0.6156], ["Si", 0.3361, 0.178, 0.6143], ["Si", 0.5047, 0.5079, 0.6145], ["Si", 0.6663, 0.8365, 0.6166], ["Si", 0.501, 0.0022, 0.6145], ["Si", 0.6681, 0.3388, 0.617], ["Si", 0.8332, 0.6737, 0.6163], ["Si", 0.8341, 0.17, 0.6141], ["C", 0.1694, 0.6758, 0.6012], ["C", 0.3377, 0.0094, 0.6013], ["C", 0.1672, 0.1704, 0.5997], ["C", 0.3358, 0.5038, 0.6003], ["C", 0.4996, 0.8341, 0.6016], ["C", 0.5032, 0.3402, 0.6011], ["C", 0.6679, 0.6733, 0.601], ["C", 0.8334, 0.0016, 0.6013], ["C", 0.6674, 0.1707, 0.6015], ["C", 0.8322, 0.5053, 0.6017], ["C", 0.0031, 0.8384, 0.6021], ["C", 0.0003, 0.3389, 0.601], ["Si", 0.1672, 0.6688, 0.5589], ["Si", 0.334, 0.0014, 0.5586], ["Si", 0.1666, 0.1669, 0.5579], ["Si", 0.334, 0.5009, 0.5582], ["Si", 0.4999, 0.833, 0.5589], ["Si", 0.5007, 0.3345, 0.5586], ["Si", 0.6668, 0.668, 0.5587], ["Si", 0.833, 0.9995, 0.5587], ["Si", 0.6667, 0.1676, 0.5588], ["Si", 0.8328, 0.5009, 0.5591], ["Si", 0.0005, 0.8337, 0.5591], ["Si", 0.9997, 0.3342, 0.5584], ["C", 0.1667, 0.5, 0.5445], ["C", 0.3333, 0.8333, 0.5445], ["C", 0.1667, 1.0, 0.5445], ["C", 0.3333, 0.3333, 0.5445], ["C", 0.5, 0.6667, 0.5445], ["C", 0.5, 0.1667, 0.5445], ["C", 0.6667, 0.5, 0.5445], ["C", 0.8333, 0.8333, 0.5445], ["C", 0.6667, 1.0, 0.5445], ["C", 0.8333, 0.3333, 0.5445], ["C", 0.0, 0.6667, 0.5445], ["C", 0.0, 0.1667, 0.5445], ["Si", 0.1667, 0.5, 0.502], ["Si", 0.3333, 0.8333, 0.502], ["Si", 0.1667, 1.0, 0.502], ["Si", 0.3333, 0.3333, 0.502], ["Si", 0.5, 0.6667, 0.502], ["Si", 0.5, 0.1667, 0.502], ["Si", 0.6667, 0.5, 0.502], ["Si", 0.8333, 0.8333, 0.502], ["Si", 0.6667, 1.0, 0.502], ["Si", 0.8333, 0.3333, 0.502], ["Si", 0.0, 0.6667, 0.502], ["Si", 0.0, 0.1667, 0.502], ["C", 0.1667, 0.6667, 0.4878], ["C", 0.3333, 0.0, 0.4878], ["C", 0.1667, 0.1667, 0.4878], ["C", 0.3333, 0.5, 0.4878], ["C", 0.5, 0.8333, 0.4878], ["C", 0.5, 0.3333, 0.4878], ["C", 0.6667, 0.6667, 0.4878], ["C", 0.8333, 0.0, 0.4878], ["C", 0.6667, 0.1667, 0.4878], ["C", 0.8333, 0.5, 0.4878], ["C", 0.0, 0.8333, 0.4878], ["C", 0.0, 0.3333, 0.4878], ["Si", 0.1667, 0.6667, 0.4455], ["Si", 0.3333, 0.0, 0.4455], ["Si", 0.1667, 0.1667, 0.4455], ["Si", 0.3333, 0.5, 0.4455], ["Si", 0.5, 0.8333, 0.4455], ["Si", 0.5, 0.3333, 0.4455], ["Si", 0.6667, 0.6667, 0.4455], ["Si", 0.8333, 0.0, 0.4455], ["Si", 0.6667, 0.1667, 0.4455], ["Si", 0.8333, 0.5, 0.4455], ["Si", 0.0, 0.8333, 0.4455], ["Si", 0.0, 0.3333, 0.4455], ["C", 1.0, 0.5, 0.4315], ["C", 0.1667, 0.8333, 0.4315], ["C", 0.0, 0.0, 0.4315], ["C", 0.1667, 0.3333, 0.4315], ["C", 0.3333, 0.6667, 0.4315], ["C", 0.3333, 0.1667, 0.4315], ["C", 0.5, 0.5, 0.4315], ["C", 0.6667, 0.8333, 0.4315], ["C", 0.5, 1.0, 0.4315], ["C", 0.6667, 0.3333, 0.4315], ["C", 0.8333, 0.6667, 0.4315], ["C", 0.8333, 0.1667, 0.4315], ["Si", 1.0, 0.5, 0.389], ["Si", 0.1667, 0.8333, 0.389], ["Si", 0.0, 0.0, 0.389], ["Si", 0.1667, 0.3333, 0.389], ["Si", 0.3333, 0.6667, 0.389], ["Si", 0.3333, 0.1667, 0.389], ["Si", 0.5, 0.5, 0.389], ["Si", 0.6667, 0.8333, 0.389], ["Si", 0.5, 1.0, 0.389], ["Si", 0.6667, 0.3333, 0.389], ["Si", 0.8333, 0.6667, 0.389], ["Si", 0.8333, 0.1667, 0.389], ["C", 0.1667, 0.6667, 0.3748], ["C", 0.3333, 0.0, 0.3748], ["C", 0.1667, 0.1667, 0.3748], ["C", 0.3333, 0.5, 0.3748], ["C", 0.5, 0.8333, 0.3748], ["C", 0.5, 0.3333, 0.3748], ["C", 0.6667, 0.6667, 0.3748], ["C", 0.8333, 0.0, 0.3748], ["C", 0.6667, 0.1667, 0.3748], ["C", 0.8333, 0.5, 0.3748], ["C", 0.0, 0.8333, 0.3748], ["C", 0.0, 0.3333, 0.3748], ["H", 0.1667, 0.6667, 0.3508], ["H", 0.3333, 0.0, 0.3508], ["H", 0.1667, 0.1667, 0.3508], ["H", 0.3333, 0.5, 0.3508], ["H", 0.5, 0.8333, 0.3508], ["H", 0.5, 0.3333, 0.3508], ["H", 0.6667, 0.6667, 0.3508], ["H", 0.8333, 0.0, 0.3508], ["H", 0.6667, 0.1667, 0.3508], ["H", 0.8333, 0.5, 0.3508], ["H", 0.0, 0.8333, 0.3508], ["H", 0.0, 0.3333, 0.3508], ["Si", 0.0027, 0.5057, 0.9989], ["Si", 0.1678, 0.8377, 0.0005], ["Si", 0.0023, 0.0047, 0.0022], ["Si", 0.1724, 0.3362, 0.0006], ["Si", 0.3354, 0.6705, 0.001], ["Si", 0.3369, 0.17, 0.9993], ["Si", 0.5024, 0.5043, 0.0002], ["Si", 0.6654, 0.8382, 0.0025], ["Si", 0.4996, 0.0002, 0.999], ["Si", 0.6741, 0.3403, 0.9971], ["Si", 0.834, 0.6751, 0.0011], ["Si", 0.8357, 0.1759, 0.9966], ["C", 0.1688, 0.6703, 0.0139], ["C", 0.3352, 0.0034, 0.0137], ["C", 0.1697, 0.1701, 0.015], ["C", 0.3357, 0.5035, 0.0142], ["C", 0.4992, 0.8358, 0.0155], ["C", 0.5047, 0.3379, 0.0125], ["C", 0.6661, 0.6701, 0.0151], ["C", 0.8346, 0.0068, 0.0132], ["C", 0.6679, 0.1702, 0.0124], ["C", 0.8368, 0.5068, 0.0134], ["C", 0.0017, 0.8379, 0.015], ["C", 0.0038, 0.3381, 0.0126], ["Si", 0.1668, 0.6671, 0.0565], ["Si", 0.334, 0.0008, 0.0562], ["Si", 0.1673, 0.1673, 0.0569], ["Si", 0.3337, 0.5005, 0.0567], ["Si", 0.4995, 0.8338, 0.0571], ["Si", 0.5013, 0.3339, 0.0557], ["Si", 0.6662, 0.6666, 0.0571], ["Si", 0.8335, 0.0021, 0.0563], ["Si", 0.667, 0.1675, 0.0554], ["Si", 0.8338, 0.5008, 0.056], ["Si", 0.0004, 0.8339, 0.057], ["Si", 0.0001, 0.3339, 0.0558], ["C", 0.1667, 0.5, 0.0705], ["C", 0.3333, 0.8333, 0.0705], ["C", 0.1667, 1.0, 0.0705], ["C", 0.3333, 0.3333, 0.0705], ["C", 0.5, 0.6667, 0.0705], ["C", 0.5, 0.1667, 0.0705], ["C", 0.6667, 0.5, 0.0705], ["C", 0.8333, 0.8333, 0.0705], ["C", 0.6667, 1.0, 0.0705], ["C", 0.8333, 0.3333, 0.0705], ["C", 0.0, 0.6667, 0.0705], ["C", 0.0, 0.1667, 0.0705], ["Si", 0.1667, 0.5, 0.113], ["Si", 0.3333, 0.8333, 0.113], ["Si", 0.1667, 1.0, 0.113], ["Si", 0.3333, 0.3333, 0.113], ["Si", 0.5, 0.6667, 0.113], ["Si", 0.5, 0.1667, 0.113], ["Si", 0.6667, 0.5, 0.113], ["Si", 0.8333, 0.8333, 0.113], ["Si", 0.6667, 1.0, 0.113], ["Si", 0.8333, 0.3333, 0.113], ["Si", 0.0, 0.6667, 0.113], ["Si", 0.0, 0.1667, 0.113], ["C", 0.1667, 0.6667, 0.1272], ["C", 0.3333, 0.0, 0.1272], ["C", 0.1667, 0.1667, 0.1272], ["C", 0.3333, 0.5, 0.1272], ["C", 0.5, 0.8333, 0.1272], ["C", 0.5, 0.3333, 0.1272], ["C", 0.6667, 0.6667, 0.1272], ["C", 0.8333, 0.0, 0.1272], ["C", 0.6667, 0.1667, 0.1272], ["C", 0.8333, 0.5, 0.1272], ["C", 0.0, 0.8333, 0.1272], ["C", 0.0, 0.3333, 0.1272], ["Si", 0.1667, 0.6667, 0.1695], ["Si", 0.3333, 0.0, 0.1695], ["Si", 0.1667, 0.1667, 0.1695], ["Si", 0.3333, 0.5, 0.1695], ["Si", 0.5, 0.8333, 0.1695], ["Si", 0.5, 0.3333, 0.1695], ["Si", 0.6667, 0.6667, 0.1695], ["Si", 0.8333, 0.0, 0.1695], ["Si", 0.6667, 0.1667, 0.1695], ["Si", 0.8333, 0.5, 0.1695], ["Si", 0.0, 0.8333, 0.1695], ["Si", 0.0, 0.3333, 0.1695], ["C", 1.0, 0.5, 0.1835], ["C", 0.1667, 0.8333, 0.1835], ["C", 0.0, 0.0, 0.1835], ["C", 0.1667, 0.3333, 0.1835], ["C", 0.3333, 0.6667, 0.1835], ["C", 0.3333, 0.1667, 0.1835], ["C", 0.5, 0.5, 0.1835], ["C", 0.6667, 0.8333, 0.1835], ["C", 0.5, 1.0, 0.1835], ["C", 0.6667, 0.3333, 0.1835], ["C", 0.8333, 0.6667, 0.1835], ["C", 0.8333, 0.1667, 0.1835], ["Si", 1.0, 0.5, 0.226], ["Si", 0.1667, 0.8333, 0.226], ["Si", 0.0, 0.0, 0.226], ["Si", 0.1667, 0.3333, 0.226], ["Si", 0.3333, 0.6667, 0.226], ["Si", 0.3333, 0.1667, 0.226], ["Si", 0.5, 0.5, 0.226], ["Si", 0.6667, 0.8333, 0.226], ["Si", 0.5, 1.0, 0.226], ["Si", 0.6667, 0.3333, 0.226], ["Si", 0.8333, 0.6667, 0.226], ["Si", 0.8333, 0.1667, 0.226], ["C", 0.1667, 0.6667, 0.2402], ["C", 0.3333, 0.0, 0.2402], ["C", 0.1667, 0.1667, 0.2402], ["C", 0.3333, 0.5, 0.2402], ["C", 0.5, 0.8333, 0.2402], ["C", 0.5, 0.3333, 0.2402], ["C", 0.6667, 0.6667, 0.2402], ["C", 0.8333, 0.0, 0.2402], ["C", 0.6667, 0.1667, 0.2402], ["C", 0.8333, 0.5, 0.2402], ["C", 0.0, 0.8333, 0.2402], ["C", 0.0, 0.3333, 0.2402], ["H", 0.1667, 0.6667, 0.2642], ["H", 0.3333, 0.0, 0.2642], ["H", 0.1667, 0.1667, 0.2642], ["H", 0.3333, 0.5, 0.2642], ["H", 0.5, 0.8333, 0.2642], ["H", 0.5, 0.3333, 0.2642], ["H", 0.6667, 0.6667, 0.2642], ["H", 0.8333, 0.0, 0.2642], ["H", 0.6667, 0.1667, 0.2642], ["H", 0.8333, 0.5, 0.2642], ["H", 0.0, 0.8333, 0.2642], ["H", 0.0, 0.3333, 0.2642], ["O", 0.1736, 0.3388, 0.6498], ["O", 0.9854, 0.5315, 0.7252], ["O", 0.658, 0.6424, 0.8173], ["O", 0.4077, 0.036, 0.8198], ["O", 0.5027, 0.6711, 0.9212], ["Al", 0.3343, 0.3619, 0.6701], ["O", 0.2097, 0.7088, 0.7522], ["O", 0.8317, 0.1537, 0.6509], ["O", 0.1436, 0.1694, 0.6956], ["O", 0.9945, 0.8669, 0.8696], ["O", 0.4886, 0.9691, 0.9633], ["Al", 0.3588, 0.1177, 0.7329], ["O", 0.1988, 0.8866, 0.6531], ["O", 0.214, 0.4354, 0.9123], ["Al", 0.9357, 0.3445, 0.7267], ["O", 0.8002, 0.2697, 0.7616], ["Al", 0.6787, 0.6666, 0.6759], ["Al", 0.3729, 0.985, 0.7822], ["Al", 0.4846, 0.1719, 0.8491], ["O", 0.523, 0.0502, 0.8679], ["Al", 0.1793, 0.0389, 0.6727], ["O", 0.7516, 0.2705, 0.7084], ["O", 0.1515, 0.1737, 0.7996], ["O", 0.2987, 0.2376, 0.7465], ["O", 0.4375, 0.3969, 0.8175], ["O", 0.6998, 0.3558, 0.9612], ["O", 0.8246, 0.7052, 0.9649], ["O", 0.2163, 0.7051, 0.697], ["Al", 0.3481, 0.8795, 0.8463], ["Al", 0.6656, 0.3592, 0.6916], ["O", 0.9251, 0.1861, 0.8115], ["O", 0.2191, 0.9694, 0.7649], ["Al", 0.7398, 0.8283, 0.8258], ["Al", 0.9684, 0.8698, 0.9376], ["O", 0.6521, 0.9127, 0.8083], ["O", 0.0152, 0.0133, 0.9648], ["Al", 0.1219, 0.1948, 0.7361], ["O", 0.7963, 0.8119, 0.9191], ["O", 0.0447, 0.2928, 0.7473], ["Al", 0.1005, 0.4821, 0.894], ["O", 0.5439, 0.9822, 0.7041], ["O", 0.5063, 0.5107, 0.6522], ["O", 0.4925, 0.106, 0.7552], ["Al", 0.0545, 0.5517, 0.8304], ["Al", 0.5097, 0.5564, 0.7911], ["O", 0.7387, 0.5799, 0.8742], ["O", 0.99, 0.6147, 0.8594], ["O", 0.6883, 0.9809, 0.7529], ["O", 0.149, 0.826, 0.9641], ["P", 0.011, 0.1138, 0.8188], ["Al", 0.2449, 0.6496, 0.7865], ["Al", 0.1481, 0.5341, 0.6729], ["Al", 0.9045, 0.3261, 0.7946], ["Al", 0.814, 0.4514, 0.8648], ["O", 0.3566, 0.5831, 0.8033], ["Al", 0.3372, 0.5862, 0.8435], ["O", 0.6958, 0.5354, 0.7027], ["O", 0.8442, 0.1989, 0.9604], ["O", 0.3426, 0.6679, 0.9629], ["Al", 0.3375, 0.5139, 0.9411], ["O", 0.061, 0.7896, 0.7217], ["O", 0.6606, 0.3362, 0.653], ["Al", 0.6747, 0.0075, 0.674], ["O", 0.4623, 0.558, 0.8644], ["O", 0.4156, 0.765, 0.8581], ["O", 0.0197, 0.0251, 0.6519], ["Al", 0.0833, 0.7569, 0.884], ["O", 0.3265, 0.179, 0.859], ["O", 0.1535, 0.49, 0.8545], ["O", 0.8617, 0.7293, 0.7628], ["Al", 0.6624, 0.6903, 0.9451], ["Al", 0.8205, 0.7652, 0.8828], ["Al", 0.032, 0.8716, 0.754], ["O", 0.9206, 0.9495, 0.8156], ["O", 0.6482, 0.8295, 0.9655], ["Al", 0.5356, 0.7456, 0.8833], ["O", 0.0715, 0.4958, 0.793], ["Al", 0.4446, 0.3917, 0.7287], ["O", 0.5682, 0.9132, 0.9065], ["O", 0.8679, 0.3981, 0.8289], ["O", 0.0067, 0.5149, 0.9619], ["Al", 0.3663, 0.9118, 0.6823], ["O", 0.4949, 0.2743, 0.7106], ["O", 0.0407, 0.3643, 0.6921], ["O", 0.5715, 0.7263, 0.7676], ["O", 0.505, 0.5256, 0.9626], ["O", 0.663, 0.8374, 0.6547], ["O", 0.6469, 0.1765, 0.9144], ["P", 0.5869, 0.8683, 0.7772], ["O", 0.1707, 0.6661, 0.9067], ["Al", 0.2745, 0.2552, 0.8299], ["O", 0.2205, 0.7367, 0.8194], ["Al", 0.9986, 0.1904, 0.6753], ["O", 0.5618, 0.5003, 0.7571], ["Al", 0.798, 0.3058, 0.9362], ["O", 0.2899, 0.01, 0.7003], ["O", 0.2409, 0.9127, 0.872], ["Al", 0.8118, 0.945, 0.7278], ["P", 0.1144, 0.6827, 0.7248], ["O", 0.5052, 0.9889, 0.6517], ["O", 0.0901, 0.157, 0.8505], ["O", 0.8356, 0.0632, 0.699], ["O", 0.3245, 0.1684, 0.9631], ["Al", 0.1757, 0.1642, 0.9465], ["Al", 0.6523, 0.1334, 0.7365], ["O", 0.9898, 0.7369, 0.9183], ["Al", 0.5054, 0.8361, 0.944], ["O", 0.9016, 0.4087, 0.901], ["Al", 0.1561, 0.0348, 0.8757], ["O", 0.4361, 0.8553, 0.7787], ["O", 0.7824, 0.1077, 0.8764], ["O", 0.3253, 0.1968, 0.6518], ["O", 0.8177, 0.6865, 0.652], ["O", 0.1206, 0.0525, 0.9143], ["O", 0.7063, 0.8169, 0.8643], ["O", 0.6199, 0.349, 0.8521], ["O", 0.2025, 0.3353, 0.9635], ["O", 0.3734, 0.4581, 0.7031], ["Al", 0.0873, 0.6741, 0.9404], ["O", 0.7199, 0.7697, 0.7124], ["Al", 0.5853, 0.5045, 0.8479], ["Al", 0.7243, 0.635, 0.7376], ["P", 0.6453, 0.0714, 0.8911], ["O", 0.3121, 0.6452, 0.6519], ["O", 0.9867, 0.005, 0.7432], ["O", 0.0086, 0.5232, 0.6508]]}, "structure_after_r2scan": {"lattice_angstrom": [[9.228, 5.328, 0.0], [-9.228, 5.328, 0.0], [0.0, 0.0, 44.559]], "sites_fractional": [["Si", 0.9987, 0.5032, 0.6151], ["Si", 0.1697, 0.8383, 0.6156], ["Si", 0.9999, 0.0013, 0.6143], ["Si", 0.1689, 0.3362, 0.6127], ["Si", 0.3297, 0.6649, 0.6157], ["Si", 0.3342, 0.1719, 0.6141], ["Si", 0.5044, 0.5043, 0.6144], ["Si", 0.6643, 0.8337, 0.6162], ["Si", 0.4991, 0.9983, 0.6145], ["Si", 0.6666, 0.3329, 0.6171], ["Si", 0.8316, 0.6687, 0.6164], ["Si", 0.8327, 0.1645, 0.6145], ["C", 0.1668, 0.6704, 0.601], ["C", 0.3355, 0.0047, 0.6012], ["C", 0.1666, 0.168, 0.6], ["C", 0.3361, 0.5022, 0.6006], ["C", 0.4977, 0.8315, 0.6011], ["C", 0.5018, 0.3358, 0.6014], ["C", 0.6671, 0.6699, 0.6011], ["C", 0.8325, 0.9985, 0.6008], ["C", 0.6666, 0.1668, 0.6017], ["C", 0.831, 0.5009, 0.602], ["C", 0.0007, 0.8342, 0.602], ["C", 0.9996, 0.3339, 0.6012], ["Si", 0.1668, 0.6678, 0.5588], ["Si", 0.3338, 0.0008, 0.5586], ["Si", 0.1665, 0.1667, 0.558], ["Si", 0.3342, 0.5008, 0.5583], ["Si", 0.4994, 0.8324, 0.5588], ["Si", 0.5005, 0.3337, 0.5587], ["Si", 0.6666, 0.6674, 0.5587], ["Si", 0.8328, 0.9991, 0.5585], ["Si", 0.6667, 0.1668, 0.5589], ["Si", 0.8326, 0.5001, 0.5592], ["Si", 0.9999, 0.8328, 0.559], ["Si", 0.9995, 0.3331, 0.5586], ["C", 0.1667, 0.5, 0.5445], ["C", 0.3333, 0.8333, 0.5445], ["C", 0.1667, 1.0, 0.5445], ["C", 0.3333, 0.3333, 0.5445], ["C", 0.5, 0.6667, 0.5445], ["C", 0.5, 0.1667, 0.5445], ["C", 0.6667, 0.5, 0.5445], ["C", 0.8333, 0.8333, 0.5445], ["C", 0.6667, 1.0, 0.5445], ["C", 0.8333, 0.3333, 0.5445], ["C", 0.0, 0.6667, 0.5445], ["C", 0.0, 0.1667, 0.5445], ["Si", 0.1667, 0.5, 0.502], ["Si", 0.3333, 0.8333, 0.502], ["Si", 0.1667, 1.0, 0.502], ["Si", 0.3333, 0.3333, 0.502], ["Si", 0.5, 0.6667, 0.502], ["Si", 0.5, 0.1667, 0.502], ["Si", 0.6667, 0.5, 0.502], ["Si", 0.8333, 0.8333, 0.502], ["Si", 0.6667, 1.0, 0.502], ["Si", 0.8333, 0.3333, 0.502], ["Si", 0.0, 0.6667, 0.502], ["Si", 0.0, 0.1667, 0.502], ["C", 0.1667, 0.6667, 0.4878], ["C", 0.3333, 0.0, 0.4878], ["C", 0.1667, 0.1667, 0.4878], ["C", 0.3333, 0.5, 0.4878], ["C", 0.5, 0.8333, 0.4878], ["C", 0.5, 0.3333, 0.4878], ["C", 0.6667, 0.6667, 0.4878], ["C", 0.8333, 0.0, 0.4878], ["C", 0.6667, 0.1667, 0.4878], ["C", 0.8333, 0.5, 0.4878], ["C", 0.0, 0.8333, 0.4878], ["C", 0.0, 0.3333, 0.4878], ["Si", 0.1667, 0.6667, 0.4455], ["Si", 0.3333, 0.0, 0.4455], ["Si", 0.1667, 0.1667, 0.4455], ["Si", 0.3333, 0.5, 0.4455], ["Si", 0.5, 0.8333, 0.4455], ["Si", 0.5, 0.3333, 0.4455], ["Si", 0.6667, 0.6667, 0.4455], ["Si", 0.8333, 0.0, 0.4455], ["Si", 0.6667, 0.1667, 0.4455], ["Si", 0.8333, 0.5, 0.4455], ["Si", 0.0, 0.8333, 0.4455], ["Si", 0.0, 0.3333, 0.4455], ["C", 1.0, 0.5, 0.4315], ["C", 0.1667, 0.8333, 0.4315], ["C", 0.0, 0.0, 0.4315], ["C", 0.1667, 0.3333, 0.4315], ["C", 0.3333, 0.6667, 0.4315], ["C", 0.3333, 0.1667, 0.4315], ["C", 0.5, 0.5, 0.4315], ["C", 0.6667, 0.8333, 0.4315], ["C", 0.5, 1.0, 0.4315], ["C", 0.6667, 0.3333, 0.4315], ["C", 0.8333, 0.6667, 0.4315], ["C", 0.8333, 0.1667, 0.4315], ["Si", 1.0, 0.5, 0.389], ["Si", 0.1667, 0.8333, 0.389], ["Si", 0.0, 0.0, 0.389], ["Si", 0.1667, 0.3333, 0.389], ["Si", 0.3333, 0.6667, 0.389], ["Si", 0.3333, 0.1667, 0.389], ["Si", 0.5, 0.5, 0.389], ["Si", 0.6667, 0.8333, 0.389], ["Si", 0.5, 1.0, 0.389], ["Si", 0.6667, 0.3333, 0.389], ["Si", 0.8333, 0.6667, 0.389], ["Si", 0.8333, 0.1667, 0.389], ["C", 0.1667, 0.6667, 0.3748], ["C", 0.3333, 0.0, 0.3748], ["C", 0.1667, 0.1667, 0.3748], ["C", 0.3333, 0.5, 0.3748], ["C", 0.5, 0.8333, 0.3748], ["C", 0.5, 0.3333, 0.3748], ["C", 0.6667, 0.6667, 0.3748], ["C", 0.8333, 0.0, 0.3748], ["C", 0.6667, 0.1667, 0.3748], ["C", 0.8333, 0.5, 0.3748], ["C", 0.0, 0.8333, 0.3748], ["C", 0.0, 0.3333, 0.3748], ["H", 0.1667, 0.6667, 0.3508], ["H", 0.3333, 0.0, 0.3508], ["H", 0.1667, 0.1667, 0.3508], ["H", 0.3333, 0.5, 0.3508], ["H", 0.5, 0.8333, 0.3508], ["H", 0.5, 0.3333, 0.3508], ["H", 0.6667, 0.6667, 0.3508], ["H", 0.8333, 0.0, 0.3508], ["H", 0.6667, 0.1667, 0.3508], ["H", 0.8333, 0.5, 0.3508], ["H", 0.0, 0.8333, 0.3508], ["H", 0.0, 0.3333, 0.3508], ["Si", 0.0006, 0.4992, 0.9993], ["Si", 0.1638, 0.8315, 0.0001], ["Si", 0.9995, 0.9986, 0.0019], ["Si", 0.169, 0.3292, 0.0007], ["Si", 0.3327, 0.6638, 0.001], ["Si", 0.3336, 0.1642, 0.9989], ["Si", 0.5001, 0.4976, 0.0008], ["Si", 0.6635, 0.8318, 0.0024], ["Si", 0.497, 0.9934, 0.9987], ["Si", 0.6709, 0.333, 0.997], ["Si", 0.8319, 0.6684, 0.0016], ["Si", 0.8329, 0.169, 0.997], ["C", 0.1672, 0.6659, 0.0137], ["C", 0.3326, 0.9977, 0.0131], ["C", 0.1667, 0.164, 0.0149], ["C", 0.333, 0.4977, 0.0143], ["C", 0.4975, 0.83, 0.0152], ["C", 0.5021, 0.3316, 0.0125], ["C", 0.6644, 0.6648, 0.0153], ["C", 0.8323, 0.001, 0.0131], ["C", 0.6649, 0.1641, 0.0124], ["C", 0.8341, 0.5005, 0.0133], ["C", 0.9995, 0.8328, 0.0151], ["C", 0.0013, 0.3322, 0.0129], ["Si", 0.1668, 0.6666, 0.0564], ["Si", 0.3334, 0.9998, 0.0559], ["Si", 0.1667, 0.1661, 0.0568], ["Si", 0.3331, 0.4996, 0.0567], ["Si", 0.4992, 0.8328, 0.057], ["Si", 0.5008, 0.3326, 0.0557], ["Si", 0.6659, 0.6659, 0.0571], ["Si", 0.833, 0.0009, 0.0562], ["Si", 0.6662, 0.1662, 0.0553], ["Si", 0.8332, 0.4997, 0.056], ["Si", 0.0002, 0.8333, 0.057], ["Si", 0.9998, 0.3329, 0.0558], ["C", 0.1667, 0.5, 0.0705], ["C", 0.3333, 0.8333, 0.0705], ["C", 0.1667, 1.0, 0.0705], ["C", 0.3333, 0.3333, 0.0705], ["C", 0.5, 0.6667, 0.0705], ["C", 0.5, 0.1667, 0.0705], ["C", 0.6667, 0.5, 0.0705], ["C", 0.8333, 0.8333, 0.0705], ["C", 0.6667, 1.0, 0.0705], ["C", 0.8333, 0.3333, 0.0705], ["C", 0.0, 0.6667, 0.0705], ["C", 0.0, 0.1667, 0.0705], ["Si", 0.1667, 0.5, 0.113], ["Si", 0.3333, 0.8333, 0.113], ["Si", 0.1667, 1.0, 0.113], ["Si", 0.3333, 0.3333, 0.113], ["Si", 0.5, 0.6667, 0.113], ["Si", 0.5, 0.1667, 0.113], ["Si", 0.6667, 0.5, 0.113], ["Si", 0.8333, 0.8333, 0.113], ["Si", 0.6667, 1.0, 0.113], ["Si", 0.8333, 0.3333, 0.113], ["Si", 0.0, 0.6667, 0.113], ["Si", 0.0, 0.1667, 0.113], ["C", 0.1667, 0.6667, 0.1272], ["C", 0.3333, 0.0, 0.1272], ["C", 0.1667, 0.1667, 0.1272], ["C", 0.3333, 0.5, 0.1272], ["C", 0.5, 0.8333, 0.1272], ["C", 0.5, 0.3333, 0.1272], ["C", 0.6667, 0.6667, 0.1272], ["C", 0.8333, 0.0, 0.1272], ["C", 0.6667, 0.1667, 0.1272], ["C", 0.8333, 0.5, 0.1272], ["C", 0.0, 0.8333, 0.1272], ["C", 0.0, 0.3333, 0.1272], ["Si", 0.1667, 0.6667, 0.1695], ["Si", 0.3333, 0.0, 0.1695], ["Si", 0.1667, 0.1667, 0.1695], ["Si", 0.3333, 0.5, 0.1695], ["Si", 0.5, 0.8333, 0.1695], ["Si", 0.5, 0.3333, 0.1695], ["Si", 0.6667, 0.6667, 0.1695], ["Si", 0.8333, 0.0, 0.1695], ["Si", 0.6667, 0.1667, 0.1695], ["Si", 0.8333, 0.5, 0.1695], ["Si", 0.0, 0.8333, 0.1695], ["Si", 0.0, 0.3333, 0.1695], ["C", 1.0, 0.5, 0.1835], ["C", 0.1667, 0.8333, 0.1835], ["C", 0.0, 0.0, 0.1835], ["C", 0.1667, 0.3333, 0.1835], ["C", 0.3333, 0.6667, 0.1835], ["C", 0.3333, 0.1667, 0.1835], ["C", 0.5, 0.5, 0.1835], ["C", 0.6667, 0.8333, 0.1835], ["C", 0.5, 1.0, 0.1835], ["C", 0.6667, 0.3333, 0.1835], ["C", 0.8333, 0.6667, 0.1835], ["C", 0.8333, 0.1667, 0.1835], ["Si", 1.0, 0.5, 0.226], ["Si", 0.1667, 0.8333, 0.226], ["Si", 0.0, 0.0, 0.226], ["Si", 0.1667, 0.3333, 0.226], ["Si", 0.3333, 0.6667, 0.226], ["Si", 0.3333, 0.1667, 0.226], ["Si", 0.5, 0.5, 0.226], ["Si", 0.6667, 0.8333, 0.226], ["Si", 0.5, 1.0, 0.226], ["Si", 0.6667, 0.3333, 0.226], ["Si", 0.8333, 0.6667, 0.226], ["Si", 0.8333, 0.1667, 0.226], ["C", 0.1667, 0.6667, 0.2402], ["C", 0.3333, 0.0, 0.2402], ["C", 0.1667, 0.1667, 0.2402], ["C", 0.3333, 0.5, 0.2402], ["C", 0.5, 0.8333, 0.2402], ["C", 0.5, 0.3333, 0.2402], ["C", 0.6667, 0.6667, 0.2402], ["C", 0.8333, 0.0, 0.2402], ["C", 0.6667, 0.1667, 0.2402], ["C", 0.8333, 0.5, 0.2402], ["C", 0.0, 0.8333, 0.2402], ["C", 0.0, 0.3333, 0.2402], ["H", 0.1667, 0.6667, 0.2642], ["H", 0.3333, 0.0, 0.2642], ["H", 0.1667, 0.1667, 0.2642], ["H", 0.3333, 0.5, 0.2642], ["H", 0.5, 0.8333, 0.2642], ["H", 0.5, 0.3333, 0.2642], ["H", 0.6667, 0.6667, 0.2642], ["H", 0.8333, 0.0, 0.2642], ["H", 0.6667, 0.1667, 0.2642], ["H", 0.8333, 0.5, 0.2642], ["H", 0.0, 0.8333, 0.2642], ["H", 0.0, 0.3333, 0.2642], ["O", 0.1828, 0.3448, 0.6504], ["O", 0.9655, 0.4912, 0.7276], ["O", 0.6469, 0.605, 0.8177], ["O", 0.3979, 0.9985, 0.8195], ["O", 0.4989, 0.6489, 0.9212], ["Al", 0.3365, 0.3506, 0.6696], ["O", 0.1929, 0.6686, 0.7533], ["O", 0.8279, 0.142, 0.6514], ["O", 0.1329, 0.1429, 0.696], ["O", 0.9873, 0.8367, 0.8692], ["O", 0.4851, 0.9575, 0.9632], ["Al", 0.3473, 0.079, 0.7335], ["O", 0.1925, 0.8719, 0.6524], ["O", 0.2118, 0.412, 0.9125], ["Al", 0.9243, 0.3077, 0.7267], ["O", 0.786, 0.2281, 0.7618], ["Al", 0.6756, 0.6256, 0.6774], ["Al", 0.3584, 0.9418, 0.7822], ["Al", 0.4758, 0.1383, 0.8483], ["O", 0.5203, 0.0211, 0.8668], ["Al", 0.1754, 0.0226, 0.6726], ["O", 0.7404, 0.2303, 0.708], ["O", 0.138, 0.1388, 0.7987], ["O", 0.2877, 0.2005, 0.7463], ["O", 0.4265, 0.3598, 0.8177], ["O", 0.6937, 0.3416, 0.9609], ["O", 0.8225, 0.6945, 0.9653], ["O", 0.1972, 0.6621, 0.6983], ["Al", 0.3379, 0.844, 0.8461], ["Al", 0.6577, 0.3231, 0.692], ["O", 0.9103, 0.1468, 0.8117], ["O", 0.207, 0.9329, 0.765], ["Al", 0.7306, 0.791, 0.8258], ["Al", 0.9681, 0.8505, 0.9387], ["O", 0.6413, 0.8711, 0.8074], ["O", 0.0112, 0.0025, 0.9644], ["Al", 0.1106, 0.1582, 0.7364], ["O", 0.7947, 0.7931, 0.9191], ["O", 0.0331, 0.2561, 0.747], ["Al", 0.0909, 0.4525, 0.895], ["O", 0.53, 0.9503, 0.7035], ["O", 0.5071, 0.5014, 0.6526], ["O", 0.4792, 0.0647, 0.7556], ["Al", 0.042, 0.5141, 0.8307], ["Al", 0.4991, 0.5174, 0.7915], ["O", 0.7306, 0.5498, 0.8748], ["O", 0.9792, 0.5824, 0.859], ["O", 0.6732, 0.9381, 0.752], ["O", 0.1363, 0.8142, 0.9634], ["P", 0.9988, 0.0772, 0.8185], ["Al", 0.2322, 0.6086, 0.787], ["Al", 0.1431, 0.5052, 0.6718], ["Al", 0.8894, 0.2879, 0.7951], ["Al", 0.8033, 0.4203, 0.8652], ["O", 0.3459, 0.5451, 0.804], ["Al", 0.3262, 0.5504, 0.8442], ["O", 0.6939, 0.5, 0.7035], ["O", 0.8385, 0.1854, 0.9607], ["O", 0.3396, 0.6565, 0.9626], ["Al", 0.335, 0.4979, 0.9415], ["O", 0.0461, 0.7496, 0.7224], ["O", 0.6562, 0.3241, 0.6532], ["Al", 0.6665, 0.9913, 0.6736], ["O", 0.4537, 0.5258, 0.865], ["O", 0.4065, 0.7314, 0.8581], ["O", 0.0167, 0.0187, 0.6514], ["Al", 0.0726, 0.7256, 0.8834], ["O", 0.3163, 0.1426, 0.858], ["O", 0.143, 0.4583, 0.8555], ["O", 0.8503, 0.6957, 0.7639], ["Al", 0.6599, 0.6772, 0.9455], ["Al", 0.8145, 0.7363, 0.8836], ["Al", 0.0201, 0.8352, 0.7542], ["O", 0.9107, 0.9129, 0.8154], ["O", 0.6446, 0.8175, 0.9652], ["Al", 0.5287, 0.7163, 0.8832], ["O", 0.0595, 0.4545, 0.7939], ["Al", 0.4367, 0.3532, 0.7294], ["O", 0.5571, 0.8871, 0.9065], ["O", 0.8552, 0.3608, 0.8296], ["O", 0.0068, 0.505, 0.9626], ["Al", 0.3555, 0.8847, 0.6807], ["O", 0.4895, 0.2377, 0.7118], ["O", 0.0312, 0.3358, 0.6921], ["O", 0.5563, 0.6827, 0.767], ["O", 0.5031, 0.5142, 0.9633], ["O", 0.658, 0.8372, 0.6532], ["O", 0.6361, 0.1505, 0.9139], ["P", 0.5737, 0.8257, 0.7765], ["O", 0.1594, 0.6374, 0.9069], ["Al", 0.2627, 0.2164, 0.8289], ["O", 0.21, 0.6995, 0.8194], ["Al", 0.9858, 0.1599, 0.676], ["O", 0.5546, 0.4603, 0.7579], ["Al", 0.7843, 0.282, 0.936], ["O", 0.2771, 0.9795, 0.7002], ["O", 0.2332, 0.8792, 0.8718], ["Al", 0.8004, 0.909, 0.7268], ["P", 0.0971, 0.6408, 0.7258], ["O", 0.4991, 0.984, 0.6516], ["O", 0.0805, 0.1219, 0.8498], ["O", 0.8246, 0.0322, 0.699], ["O", 0.3194, 0.1599, 0.9628], ["Al", 0.1697, 0.1513, 0.9455], ["Al", 0.6388, 0.0947, 0.7364], ["O", 0.9832, 0.7146, 0.918], ["Al", 0.5, 0.8219, 0.9445], ["O", 0.8915, 0.3803, 0.9015], ["Al", 0.1486, 0.0035, 0.8758], ["O", 0.4238, 0.8144, 0.7784], ["O", 0.7778, 0.0789, 0.8781], ["O", 0.3211, 0.1846, 0.6521], ["O", 0.8163, 0.6748, 0.6523], ["O", 0.1182, 0.0312, 0.9143], ["O", 0.6985, 0.7849, 0.8643], ["O", 0.6093, 0.3166, 0.8527], ["O", 0.1985, 0.3246, 0.9638], ["O", 0.3767, 0.4308, 0.7041], ["Al", 0.0842, 0.6589, 0.9404], ["O", 0.7107, 0.732, 0.7123], ["Al", 0.5747, 0.4705, 0.8487], ["Al", 0.7157, 0.5983, 0.7385], ["P", 0.6382, 0.0448, 0.8912], ["O", 0.3097, 0.6483, 0.6522], ["O", 0.9754, 0.968, 0.7422], ["O", 0.0057, 0.5048, 0.6509]]}, "definitions": "The barrier for holes is the channel's valence edge less the insulator's, and that for electrons is the insulator's conduction edge less the channel's. By our own rule, the glass's valence edge passes over one filled level for every 20 anions, which in oxides usually puts it 0.2 to 0.7 eV under the highest, and with nitrogen can put it further. Its conduction edge passes over up to as many empty levels that are spread over fewer than ten atoms.", "run_times": ["r²SCAN and HSE06 on the channel's crystal (8 atoms): 8 s on 16 vCPUs (Intel Xeon).", "melt, quench and vibrations of the glass with PET-MAD, 6 runs (125 atoms): 2,635 to 2,903 s each on 4 vCPUs (AMD EPYC).", "r²SCAN relaxation of the glass in the DFT code, 6 runs (125 atoms): 137 to 441 s each on 16 vCPUs (AMD EPYC, Intel Xeon).", "levels of the glass in the DFT code, once with HSE06 and twice with dielectric-dependent PBE0, 6 runs (125 atoms): 183 to 365 s each on 16 vCPUs (AMD EPYC, Intel Xeon).", "melt and quench of the insulator on the channel with PET-MAD, 10 runs (294 atoms): 585 to 1,849 s each on 16 vCPUs (AMD EPYC, Intel Xeon).", "r²SCAN relaxation of the stack in the DFT code, 10 runs (390 atoms): 152 to 648 s each on 16 vCPUs (Intel Xeon)."]}